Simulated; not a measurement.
{"formula": "C14H12O2S2", "space_group": "P-1", "property": "spin–orbit splittings at the band edges", "method": {"name": "r²SCAN with spin–orbit coupling", "program": "dft", "known_error": "In our tests on 11 semiconductors with no atom heavier than tellurium, r²SCAN's split-off energies were typically 5% under the measured ones (in Carrier and Wei, arXiv:cond-mat/0403409), while its gaps are usually too narrow, and its spin splittings have had only one test against measurement (Sakano et al., arXiv:1205.3005)."}, "notes": ["The bands, and so the gap, were made self-consistent with spin–orbit coupling, with no atom moved.", "The crystal has an inversion, which with time reversal keeps every level twofold, so no band's spins are split.", "Coordinates of k are in the reciprocal axes of the conventional cell.", "The remaining notes are on the crystal's structure and ground state.", "In a crystal of molecules, the gap in r²SCAN+rVV10 was typically 35 to 45% narrower than by G₀W₀ in our tests."], "values": {"r²SCAN_gap_without_the_coupling_eV": 3.36, "r²SCAN_gap_with_the_coupling_eV": 3.36, "valence_top_at": "zone-boundary point k = (0.5, −0.5, 0.5)", "conduction_bottom_at": "near k = (0.31, −0.15, 0.44)", "valence_spin_splitting_meV": 0, "valence_spin_splitting_coefficient_α_eV_Å": 0, "conduction_spin_splitting_meV": 0, "conduction_spin_splitting_coefficient_α_eV_Å": 0}, "structure": {"cell": {"a": 7.611, "b": 8.44, "c": 10.301, "alpha": 100.96, "beta": 95.79, "gamma": 113.47}, "sites": [["C", "2i", 0.0052, 0.3251, 0.3878], ["C", "2i", 0.0217, 0.7883, 0.5253], ["C", "2i", 0.0485, 0.0976, 0.8531], ["C", "2i", 0.0557, 0.7007, 0.9525], ["C", "2i", 0.1467, 0.9347, 0.1541], ["C", "2i", 0.1421, 0.3375, 0.0553], ["C", "2i", 0.1543, 0.7125, 0.7121], ["C", "2i", 0.2011, 0.9314, 0.5381], ["C", "2i", 0.1904, 0.2314, 0.9569], ["C", "2i", 0.1994, 0.8342, 0.0562], ["C", "2i", 0.1965, 0.4827, 0.4081], ["C", "2i", 0.3029, 0.4899, 0.1571], ["C", "2i", 0.3352, 0.8527, 0.7237], ["C", "2i", 0.3588, 0.9636, 0.6368], ["H", "2i", 0.1004, 0.2404, 0.5537], ["H", "2i", 0.0904, 0.0195, 0.7771], ["H", "2i", 0.1824, 0.5977, 0.3832], ["H", "2i", 0.2194, 1.0188, 0.4709], ["H", "2i", 0.257, 0.04, 0.2353], ["H", "2i", 0.2737, 0.5202, 0.512], ["H", "2i", 0.2719, 0.6065, 0.184], ["H", "2i", 0.3503, 0.8559, 0.0583], ["H", "2i", 0.343, 0.258, 0.9624], ["H", "2i", 0.4384, 0.5279, 0.1189], ["H", "2i", 0.454, 0.8706, 0.801], ["H", "2i", 0.4982, 0.0756, 0.6458], ["O", "2i", 0.3444, 0.6211, 0.8898], ["O", "2i", 0.4375, 0.3862, 0.6178], ["S", "2i", 0.1382, 0.5759, 0.8298], ["S", "2i", 0.3793, 0.4483, 0.3174]], "relaxed_in": "r²SCAN+rVV10", "starting_structure": "a measured one from the Crystallography Open Database"}, "ground_state": {"method": "r²SCAN+rVV10", "program": "dft", "energy_above_hull_meV_per_atom": 227, "magnetic_order": "none"}, "notes_on_the_results": {"notes": ["Without the coupling, neither edge is a threefold level that lies clear of the other bands, so no split-off energy is given.", "The remaining notes are on the crystal's structure and ground state.", "Its volume ends 6% smaller than in the measured structure from which it began. The calculation leaves out thermal and zero-point expansion."]}, "run_times": {"this_property": ["r²SCAN single point, 2 runs (60 atoms): 6 s (18 k-points) and 22 s (75 k-points) on 16 vCPUs (Intel Xeon).", "r²SCAN single point with band energies, 3 runs (60 atoms, 18 k-points): from 13 s (bands at 30 k-points) to 55 s (bands at 95 k-points) on 16 vCPUs (Intel Xeon), summing to 90 s.", "r²SCAN+SOC single point with band energies (60 atoms, 18 k-points, with a search for the band edges over many further k-points): 74 s on 16 vCPUs (Intel Xeon).", "Together these used 51 vCPU-minutes."]}}